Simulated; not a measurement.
{"fragment": "cyclo[C(CH2CH3)CH2CH2CH2CH]", "formula": "C7H12", "face": "CoSi₂(111)", "about": "Part of a network of reactions for the thermal atomic layer deposition of CoSi2 on itself. The slab was cut from the crystal at rev-vdW-DF2's lattice (a = 5.349 Å), and is 10.7 Å thick, with its lowest 50% of atoms held and Si outermost. In rev-vdW-DF2 it had the lowest surface energy of 18 endings of 9 low-index faces that aren't polar, each in its smallest cell, at chemical potentials midway between those of the film's equilibria with its two neighbouring solids. In rev-vdW-DF2's tests of this slab with Cl, CO and an adatom, a finer k-mesh than the energies' moved an energy of adsorption by up to 0.02 eV (1.6%), a wider cell (where the site was the same) by 0.01 eV (1.2%), and more held layers by 0.09 eV (7.5%), where the percentages are of those energies' mean size.", "method": "Plane-wave PAW DFT. rev-vdW-DF2 made the structures and vibrations, from starts that learned potentials proposed, and r²SCAN+rVV10, optB88-vdW and RPBE are single points on those structures. optB88-vdW is close kin to rev-vdW-DF2, so their agreement shows little, and RPBE has no dispersion, so it binds large fragments too weakly. A star marks what is adsorbed. Each fragment is alone in its cell on a clean face, where a film that grows is crowded and rough. Energies are electronic, with no zero-point energy unless they say so. The slab is Co36Si72, with its lowest 54 atoms held, in a cell of 1.12 nm² by 27.5 Å, with a dipole correction. Its k-mesh is 2×2 shifted for structures and 3×3 shifted for energies, which are extrapolated from a Gaussian smearing of 0.2 eV. Each energy had a search for lower electronic states. rev-vdW-DF2's also tested for a magnet, and the other methods have spin only where it found one. Free molecules and solids were relaxed in rev-vdW-DF2 too, in cells and meshes of their own, and each method has one cutoff for them and the slab. Atoms count as bonded within 1.22 times the sum of their covalent radii plus 0.1 Å, and hollows of different stacking aren't told apart. Wavenumbers are with the slab held still, so by the reduced mass the stretch of a bond to one of its atoms is too low, by up to about half where that atom is much the lighter.", "search": "The learned potential PET-MAD relaxed 112 starts, which were made by docking it at random sites. It then tried 96 changes to the lowest. Another learned potential relaxed 144 more starts. DFT relaxed 5 of the proposed structures.", "known_errors": ["Against 9 binding energies of H, O and small molecules on Ru, Rh and Ir, derived from measurements, the mean absolute error was 0.33 eV (29% of the mean size) in rev-vdW-DF2, 0.49 (43%) in r²SCAN+rVV10, 0.33 (29%) in optB88-vdW and 0.29 (25%) in RPBE. In rev-vdW-DF2, all of them were too strong. RPBE's error is mostly that of NH₃ and two alkanes, which it binds too weakly or not at all. In rev-vdW-DF2, 7 differences between them of over 0.2 eV (0.61 on average) were 25% off, and 100% had the right sign. So rev-vdW-DF2 missed our pass mark (0.2 eV and 25%, with differences under 50% off and 85% right in sign). Trends between faces are barely tested. No measured case had a halogen, a precursor or a large ligand, or was on Mo or a compound.", "A random 75 early fragments were searched again, about three times as hard and from another seed. In rev-vdW-DF2 that found a state over 0.1 eV lower (3% of a mean formation energy) in 6 of them, by at most 0.8 eV. The larger ones among them had had about 50 to 65 starts on PET-MAD, where later ones have 112."], "adsorption_energy_eV": {"reaction": "cyclo[C(CH2CH3)CH2CH2CH2CH](g) → cyclo[C(CH2CH3)CH2CH2CH2CH]*", "rev-vdW-DF2": -0.72, "r²SCAN+rVV10": -0.76, "optB88-vdW": -0.83, "RPBE": 0.31, "range": "1.14 eV, 174% of their mean size (0.11 eV without RPBE)", "signs": "differ, but only by RPBE's"}, "formation_energy_eV": {"reaction": "7 CH4(g) → cyclo[C(CH2CH3)CH2CH2CH2CH]* + 8 H2(g)", "rev-vdW-DF2": 5.16, "r²SCAN+rVV10": 5.9, "optB88-vdW": 5.05, "RPBE": 7.11, "range": "2.06 eV, 35% of their mean size (0.85 eV without RPBE)", "signs": "agree"}, "desorption": {"about": "Whole, by detailed balance with an ideal gas, assuming that every collision sticks with no barrier, on 15 sites a nm². It may react sooner. The adsorbate's atoms vibrate harmonically on a rigid slab, with imaginary modes and those under 50 cm⁻¹ raised to that, which understates the entropy of what is loosely bound.", "°C": [200, 300, 400], "rev-vdW-DF2_zero_point_change_on_adsorbing_eV": 0.01, "free_energy_of_adsorption_at_10_Pa_eV": {"rev-vdW-DF2": [0.55, 0.8, 1.06], "r²SCAN+rVV10": [0.51, 0.77, 1.02], "optB88-vdW": [0.44, 0.69, 0.94]}, "log10_rate_constant_per_s": {"rev-vdW-DF2": [9.8, 11.0, 11.7], "r²SCAN+rVV10": [9.4, 10.6, 11.4], "optB88-vdW": [8.6, 10.0, 10.9], "range": [1.2, 1.0, 0.8]}, "unbound_at_this_structure_or_too_weakly_bound_for_a_rate_in": ["RPBE"]}, "in_rev-vdW-DF2": {"bonded": "no bond to the slab", "bonds_to_the_slab_Å": "none, and the nearest contact is 2.84 Å", "own_bonds_Å": {"C1–C5": 1.53, "C5–C8": 1.49, "C8–C9": 1.36, "C9–C11": 1.5, "C11–C14": 1.54, "C8–C17": 1.51, "C14–C17": 1.54}, "bader_charge_e": 0.03, "bader_charges_e": {"C1": 0.02, "C5": 0.04, "C8": -0.04, "C9": -0.08, "C11": 0.04, "C14": 0.03, "C17": 0.03}, "work_function_eV": {"clean": 5.15, "with_it": 4.56}, "largest_move_of_a_slab_atom_Å": 0.06, "wavenumbers_cm-1": "37 46 50 71 91 95 126 162 200 232 277 388 426 585 622 725 794 819 851 869 899 937 964 1000 1014 1050 1060 1110 1122 1184 1195 1234 1240 1267 1280 1298 1350 1360 1396 1411 1417 1435 1439 1449 1590 2850 2898 2900 2922 2926 2932 2935 2937 2999 3001 3005 3081", "poses_and_their_eV_above_it_on_the_structures_mesh": [["no bond to the slab", 0.0], ["no bond to the slab", 0.02], ["C to 1 Si; C to 1 Co and 1 Si", 0.13]], "structure_Å": "C1 0.00 0.00 3.34; H2 -0.54 -0.01 4.30; H3 -0.73 -0.16 2.53; H4 0.69 -0.86 3.32; C5 0.76 1.31 3.15; H6 1.34 1.28 2.21; H7 1.52 1.43 3.94; C8 -0.09 2.54 3.15; C9 -1.43 2.64 2.97; H10 -2.09 1.79 2.81; C11 -1.94 4.03 3.23; H12 -2.42 4.07 4.22; H13 -2.70 4.35 2.50; C14 -0.65 4.88 3.18; H15 -0.54 5.29 2.16; H16 -0.67 5.74 3.87; C17 0.50 3.90 3.46; H18 0.82 3.92 4.52; H19 1.40 4.11 2.85"}, "run_times": ["a search for a fragment's poses with the learned potential PET-MAD (127 atoms): 1,777 s on 16 vCPUs (Intel Xeon).", "relaxations with a learned potential, and not DFT (127 atoms): 24 s on one shared H100.", "rev-vdW-DF2 relaxation of a slab, 6 runs (108 to 127 atoms): 32 to 513 s each on 16 vCPUs (AMD EPYC, Intel Xeon).", "rev-vdW-DF2 single point on a slab, with a search for lower electronic states, 3 runs (108 to 127 atoms): 19 to 435 s each on 16 vCPUs (AMD EPYC, Intel Xeon).", "r²SCAN+rVV10 single point on a slab, with a search for lower electronic states, 2 runs (108 to 127 atoms): 115 to 634 s each on 16 vCPUs (AMD EPYC, Intel Xeon).", "optB88-vdW single point on a slab, with a search for lower electronic states, 2 runs (108 to 127 atoms): 45 to 52 s each on 16 vCPUs (AMD EPYC).", "RPBE single point on a slab, with a search for lower electronic states, 2 runs (108 to 127 atoms): 34 to 57 s each on 16 vCPUs (AMD EPYC, Intel Xeon).", "rev-vdW-DF2 force constants of an adsorbate by finite differences in the DFT code, 4 runs (127 atoms): 516 to 1,205 s each on 16 vCPUs (AMD EPYC, Intel Xeon)."]}